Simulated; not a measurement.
{"formula": "CsCr2TiO8", "space_group": "C2/m", "property": "electric field gradients and quadrupole couplings", "method": {"name": "r²SCAN+U (U = 1 eV on Cr and 1.4 eV on Ti)", "program": "dft", "known_error": "In our tests on 74 crystals, none a known magnet or with a U, 83 quadrupole couplings lay typically 10% from the measured ones, but small ones can be far off, and in four salts with nearly degenerate d orbitals Fe's Mössbauer splittings were mostly 1.6 to 3 times too large."}, "notes": ["The gradients are for atoms at rest. Vzz is the tensor's principal value of largest size. A coupling is the size of eQVzz/h, for the isotope's tabulated quadrupole moment Q (Stone, IAEA, INDC(NDS)-0833, 2021). A site's number counts its element's sites in the structure's order.", "The gradients are those of the magnetic state, whose order, uneven filling of the orbitals or slight distortion can give a site a gradient or an asymmetry that the structure's symmetry forbids. Where it makes a site's atoms differ, the largest is given. An NQR line leaves out the hyperfine field of that order, which would split it.", "The remaining notes are on the crystal's structure and ground state.", "r²SCAN+U can choose the wrong magnetic order, or give one to a crystal that really has none."], "caution": "Some of these results are doubtful; see the notes after them.", "values": {"sites": {"Cs": {"Vzz_1e21_V_per_m2": -3.89, "asymmetry": 0.23, "isotope": "133Cs", "quadrupole_coupling_size_MHz": 0.322, "highest_NQR_line_MHz": 0.069}, "Cr": {"Vzz_1e21_V_per_m2": 1.28, "asymmetry": 0.53, "isotope": "53Cr", "quadrupole_coupling_size_MHz": 4.63, "highest_NQR_line_MHz": 2.42}, "Ti": {"Vzz_1e21_V_per_m2": -1.49, "asymmetry": 0.79, "Vzz_axis": "towards a neighbouring O", "isotope": "49Ti", "quadrupole_coupling_size_MHz": 8.93, "highest_NQR_line_MHz": 1.78}, "O1": {"Vzz_1e21_V_per_m2": 3.7, "asymmetry": 0.75, "isotope": "17O", "quadrupole_coupling_size_MHz": 2.29, "highest_NQR_line_MHz": 0.631}, "O2": {"Vzz_1e21_V_per_m2": 2.21, "asymmetry": 0.4, "isotope": "17O", "quadrupole_coupling_size_MHz": 1.37, "highest_NQR_line_MHz": 0.399}, "O3": {"Vzz_1e21_V_per_m2": 4.37, "asymmetry": 0.54, "isotope": "17O", "quadrupole_coupling_size_MHz": 2.71, "highest_NQR_line_MHz": 0.772}}}, "structure": {"cell": {"a": 9.035, "b": 5.504, "c": 8.447, "beta": 94.37}, "sites": [["Cs", "2a", 0, 0, 0], ["Cr", "4i", 0.3635, 0, 0.6945], ["Ti", "2c", 0, 0, 0.5], ["O", "4i", 0.2082, 0, 0.5748], ["O", "4i", 0.3262, 0, 0.8769], ["O", "8j", 0.0387, 0.2488, 0.3423]], "relaxed_in": "r²SCAN+U (U = 1 eV on Cr and 1.4 eV on Ti)", "starting_structure": "a calculated one from the Alexandria database"}, "ground_state": {"method": "r²SCAN+U", "program": "dft", "energy_above_hull_meV_per_atom": 55, "magnetic_order": "ferromagnetic", "kind_of_order_is_decided_in_this_method": false}, "notes_on_the_results": {"notes": ["At Cs, Cr, O1, O2 and O3, a coarser mesh of k-points may change the gradient by up to a quarter, or by 0.04 × 10²¹ V/m² where it is small.", "The remaining notes are on the crystal's structure and ground state.", "The magnetic order is undecided, since the lowest states are too close to rank with confidence.", "The electrons with a U may settle in several states, and this is the lowest that a search found in this cell.", "The ground state's Fermi level lies about 0.5 eV above a gap of about 1.7 eV, with 1 electron between them for every 12 atoms.", "The crystal comes out as a metal with its U, which suits insulators: a U favours moments, and an order of charges or orbitals that would open a gap can be missed."]}, "run_times": {"this_property": ["r²SCAN+U single point with electric field gradients, 2 runs (12 atoms, spin-polarised): 58 s (432 k-points) and 1.7 min (1,008 k-points) on 16 vCPUs (Intel Xeon)."]}}